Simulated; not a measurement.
{"formula": "Tl2In2CrCl6", "space_group": "C2/m", "property": "magnetic ordering temperature, exchange couplings and magnons", "method": {"name": "r²SCAN+U+rVV10 (U = 1 eV on Cr) fit to collinear orders' energies, with a classical Monte Carlo", "program": "The DFT code and UppASD 6.0.2", "known_error": "On oxides and fluorides with a U it was mostly too low, and came within a quarter of the measured ordering temperature for 7 of 9 in our first test but only 1 of 11 in a second, where it gave 0.1 to 2 times the measured one, and it was far too high for a ferromagnetic iodide."}, "notes": ["The couplings are from the energies of collinear orders, with the relaxed crystal held. 10 runs were made, in cells of up to 22 atoms. The k-meshes have 16 to 20 points.", "The Curie–Weiss temperature is much rougher than an ordering temperature, and can have the wrong sign where couplings compete.", "With the same couplings, quantum spins S would have mean-field and Curie–Weiss temperatures (S + 1)/S times as large as these classical ones.", "With a U the couplings and magnons may still be too strong. Classical spins order too low, which can hide that in the temperature.", "The values leave out spin–orbit coupling.", "The remaining notes are on the crystal's structure and ground state.", "In our tests on five chlorides and bromides, the gap in r²SCAN with a U was up to 1.5 eV too narrow.", "r²SCAN+U+rVV10 can choose the wrong magnetic order, or give one to a crystal that really has none."], "caution": "Some of these results are doubtful; see the notes after them.", "values": {"neel_temperature_K": null}, "structure": {"cell": {"a": 8.231, "b": 11.634, "c": 7.193, "beta": 105.12}, "sites": [["Tl", "4g", 0, 0.2057, 0], ["In", "4h", 0, 0.3544, 0.5], ["Cr", "2c", 0, 0, 0.5], ["Cl", "4i", 0.1524, 0, 0.2563], ["Cl", "8j", 0.1979, 0.1574, 0.6923]], "relaxed_in": "r²SCAN+U+rVV10 (U = 1 eV on Cr)", "starting_structure": "a calculated one from the Alexandria database"}, "ground_state": {"method": "r²SCAN+U+rVV10", "program": "dft", "energy_above_hull_meV_per_atom": 73, "magnetic_order": "antiferromagnetic"}, "notes_on_the_results": {"notes": ["The fit is too poor for any of the figures below to be given as a value. Such a misfit comes from couplings of more than two spins, from orbitals that are filled differently in different orders, or from longer couplings than could be fitted.", "They are fitted to E = −Σ J e·e over pairs of unit vectors, so a positive J favours parallel spins. There are 4 couplings, out to 9.3 Å, which take in those of longer bonds. Of the couplings, 3 are too small to tell from none, and taken as none. The fit misses the energies by 0.41 meV per spin, where those energies span 1.0 meV per spin. The spins are Cr 4.0 μB, by the orders' net moments.", "The chief couplings in meV, each with the first atom's number of such neighbours: Cr–Cr −0.21 (2 at 7.19 Å).", "All of one atom's couplings add up to: Cr −0.43 meV.", "Cooled in UppASD, the model ends in a spiral or canted state, 0.43 meV per spin below this order. In that state the Cr–Cr pairs at 7.19 Å that are parallel in this order have a mean cosine of −1.00. The gain is under twice what the fit misses its own energies by, so it doesn't show which state is really lower.", "In a classical Monte Carlo (UppASD) it is disordered even at a twenty-fifth of the 1.7 K of mean field, so no ordering temperature or magnons are given. Its couplings of over a twentieth of the strongest join the spins only into chains. The Curie–Weiss temperature is −1.7 K for these classical spins.", "The remaining notes are on the crystal's structure and ground state.", "The spins lie 7.1 Å or more apart and hardly couple, so they would be paramagnetic at all but the lowest temperatures."]}, "run_times": {"this_property": ["r²SCAN+U+rVV10 single point, 10 runs (22 atoms, spin-polarised): from 7 s (18 k-points) to 23 s (16 k-points) on 16 vCPUs, summing to 2.6 min.", "UppASD, classical Heisenberg Monte Carlo temperature scan with the model's ground state (2 spins and 2 couplings per cell, supercells of some thousands of spins): 23 s on 16 vCPUs (AMD EPYC).", "Together these used 48 vCPU-minutes."]}}